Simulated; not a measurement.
{"series": "Non-metal atoms through monolayer h-BN with a four-atom hole (one B and its three neighbours)", "what_changes": "the atom", "about": "These values are gathered from the members' own records, and the series may have further members that aren't given here. A pair of members is compared in the methods that have both. The methods disagree on it if two put it in opposite orders, each by more than any stated margin, and it's otherwise too close to tell if one is within that margin. Signs are counted likewise. A percentage is null where the mean size is within the margin. Agreement between methods doesn't show that they're right.", "quantities": [{"quantity": "the barrier for one neutral atom to pass through, from where it lands on the upper face (0 where it falls into the opening; a low one can hide a deep trap, as it leaves out the energy to get away), in eV", "methods_and_checks": ["Plane-wave PAW DFT in VASP 6.6.1, on a neutral, free-standing sheet. r²SCAN+rVV10 (in TaS₂ and NbS₂, rev-vdW-DF2) relaxed the minima and paths, which the learned potential PET-MAD-S 1.6 proposed, and the other functionals are single points at its structures. Energies are static, with no zero-point terms. This kind missed its only measured barrier: r²SCAN+rVV10 gives 4.2 eV for H through flat graphene, four times the 1.0 eV that one lab infers for it (Sun et al., arXiv:1912.09220), perhaps of another process. H's binding to graphene is within 3% of a value inferred from its lifetime on graphite, and Si's bond in graphene's vacancy within 4% of its imaged length. Six of seven observed sites or moments are right. The exception is H on h-BN, which is seen on B in a thin film, and here rests unbonded. Nothing is checked for the chalcogenides, or for a barrier at a defect. The search can miss a lower path or minimum. Two random cases that were searched again, harder and from another seed, gave the same within 1 meV, which is too few to say how often. The cell's size is still untested for atoms. The other functionals are at the main one's lattice constant, so part of their spread is strain. In graphene and h-BN, RPBE gains about 0.8 eV for each Å by which the sheet's bonds lengthen in all, which can be most of a low barrier, and rev-vdW-DF2 a third of that. "], "members": [{"member": "H", "note": "In r²SCAN+rVV10 the top lies 1.6 eV under the free atom, so the barrier and any rate are only those of moving between two bound sites, and not of getting free. In r²SCAN+rVV10 the opening holds the atom 1.7 eV more tightly than the perfect sheet's face does, so getting away costs more than passing.", "r²SCAN+rVV10": 0.23, "HSE06+D3(BJ)": 0.3, "rev-vdW-DF2": 0.2, "RPBE+D3(0)": 0.23}, {"member": "B", "note": "In r²SCAN+rVV10 the top lies 3.7 eV under the free atom, so the barrier and any rate are only those of moving between two bound sites, and not of getting free. In r²SCAN+rVV10 the opening holds the atom 3.4 eV more tightly than the perfect sheet's face does, so getting away costs more than passing. The guest is one of the sheet's own elements, so it can fill an empty site, or change places with one of the sheet's atoms. Only its own passage was searched, and such an exchange may be far easier, so no rate is given. At the top the sheet's bonds are 0.40 Å shorter in all than at the landing. By a fit across our cases, that alone raises RPBE+D3(0)'s value by about 0.3 eV, as the sheet isn't at its own lattice constant, so the spread here isn't that of the fully relaxed methods.", "r²SCAN+rVV10": 0.34, "HSE06+D3(BJ)": 0.25, "rev-vdW-DF2": 0.39, "RPBE+D3(0)": 0.54}, {"member": "C", "note": "In r²SCAN+rVV10 no hump of the path rises 0.02 eV over its highest minimum, so that minimum is given as its top. In r²SCAN+rVV10 the top lies 6.1 eV under the free atom, so the barrier and any rate are only those of moving between two bound sites, and not of getting free. In r²SCAN+rVV10 the opening holds the atom 5.0 eV more tightly than the perfect sheet's face does, so getting away costs more than passing.", "r²SCAN+rVV10": 0.0, "HSE06+D3(BJ)": 0.0, "rev-vdW-DF2": 0.0, "RPBE+D3(0)": 0.0}, {"member": "N", "note": "In r²SCAN+rVV10 the top lies 6.5 eV under the free atom, so the barrier and any rate are only those of moving between two bound sites, and not of getting free. In r²SCAN+rVV10 the opening holds the atom 6.3 eV more tightly than the perfect sheet's face does, so getting away costs more than passing. The guest is one of the sheet's own elements, so it can fill an empty site, or change places with one of the sheet's atoms. Only its own passage was searched, and such an exchange may be far easier, so no rate is given. At the top the sheet's bonds are 0.07 Å shorter in all than at the landing. By a fit across our cases, that alone raises RPBE+D3(0)'s value by about 0.1 eV, as the sheet isn't at its own lattice constant, so the spread here isn't that of the fully relaxed methods.", "r²SCAN+rVV10": 0.01, "HSE06+D3(BJ)": 0.0, "rev-vdW-DF2": 0.03, "RPBE+D3(0)": 0.06}, {"member": "O", "note": "From above the atom relaxes as far as it does from below, so no barrier was found on the way in. What holds it back is the depth of its minimum. In r²SCAN+rVV10 the opening holds the atom 7.8 eV more tightly than the perfect sheet's face does, so getting away costs more than passing.", "r²SCAN+rVV10": 0.0}, {"member": "F", "note": "There is no barrier to give, as no path gave a reliable top. The roughly relaxed images of a path with no reliable top rise to about 0.3 eV over the upper landing, in r²SCAN+rVV10 on the quicker settings, though they may have skipped a higher point, or lie over a lower way."}, {"member": "Si", "note": "In r²SCAN+rVV10 the top lies 1.2 eV under the free atom, so the barrier and any rate are only those of moving between two bound sites, and not of getting free. In r²SCAN+rVV10 the opening holds the atom 2.0 eV more tightly than the perfect sheet's face does, so getting away costs more than passing.", "r²SCAN+rVV10": 1.52, "HSE06+D3(BJ)": 1.63, "rev-vdW-DF2": 1.54, "RPBE+D3(0)": 1.52}, {"member": "P", "note": "There is no barrier to give, as no path gave a reliable top. The roughly relaxed images of a path with no reliable top rise to about 1.3 eV over the upper landing, in r²SCAN+rVV10 on the quicker settings, though they may have skipped a higher point, or lie over a lower way."}, {"member": "S", "note": "In r²SCAN+rVV10 the top lies 5.1 eV under the free atom, so the barrier and any rate are only those of moving between two bound sites, and not of getting free. In r²SCAN+rVV10 the opening holds the atom 4.8 eV more tightly than the perfect sheet's face does, so getting away costs more than passing. At the top the sheet's bonds are 0.28 Å shorter in all than at the landing. By a fit across our cases, that alone raises RPBE+D3(0)'s value by about 0.2 eV, as the sheet isn't at its own lattice constant, so the spread here isn't that of the fully relaxed methods.", "r²SCAN+rVV10": 0.46, "HSE06+D3(BJ)": 0.35, "rev-vdW-DF2": 0.53, "RPBE+D3(0)": 0.68}, {"member": "Cl", "note": "In r²SCAN+rVV10 the top lies 1.4 eV under the free atom, so the barrier and any rate are only those of moving between two bound sites, and not of getting free. In r²SCAN+rVV10 the opening holds the atom 1.7 eV more tightly than the perfect sheet's face does, so getting away costs more than passing. At the top the sheet's bonds are 0.46 Å shorter in all than at the landing. By a fit across our cases, that alone raises RPBE+D3(0)'s value by about 0.4 eV, as the sheet isn't at its own lattice constant, so the spread here isn't that of the fully relaxed methods.", "r²SCAN+rVV10": 0.89, "HSE06+D3(BJ)": 0.83, "rev-vdW-DF2": 0.83, "RPBE+D3(0)": 1.09}, {"member": "Se", "note": "In r²SCAN+rVV10 the top lies 3.4 eV under the free atom, so the barrier and any rate are only those of moving between two bound sites, and not of getting free. In r²SCAN+rVV10 the opening holds the atom 3.9 eV more tightly than the perfect sheet's face does, so getting away costs more than passing. At the top the sheet's bonds are 0.38 Å shorter in all than at the landing. By a fit across our cases, that alone raises RPBE+D3(0)'s value by about 0.3 eV, as the sheet isn't at its own lattice constant, so the spread here isn't that of the fully relaxed methods.", "r²SCAN+rVV10": 1.02, "HSE06+D3(BJ)": 0.87, "rev-vdW-DF2": 1.12, "RPBE+D3(0)": 1.35}, {"member": "Br", "note": "At the top the sheet's bonds are 0.55 Å shorter in all than at the landing. By a fit across our cases, that alone raises RPBE+D3(0)'s value by about 0.4 eV, as the sheet isn't at its own lattice constant, so the spread here isn't that of the fully relaxed methods.", "r²SCAN+rVV10": 1.54, "HSE06+D3(BJ)": 1.34, "rev-vdW-DF2": 1.55, "RPBE+D3(0)": 1.86}], "agreement": {"margin": 0.1, "all methods": {"on_each_member's_sign": {"agree": 7, "disagree": 0, "too_close_to_tell": 2}, "on_each_pair's_order": {"agree": 30, "disagree": 1, "too_close_to_tell": 5}}, "HSE06+D3(BJ) against r²SCAN+rVV10": {"on_each_member's_sign": {"agree": 7, "disagree": 0, "too_close_to_tell": 2}, "on_each_pair's_order": {"agree": 30, "disagree": 0, "too_close_to_tell": 6}, "mean_difference": -0.0489, "mean_absolute_difference_as_percent_of_the_mean_size": 13.3, "mean_absolute_difference_in_changes_between_members_as_percent_of_their_mean_size": 17.2}, "rev-vdW-DF2 against r²SCAN+rVV10": {"on_each_member's_sign": {"agree": 7, "disagree": 0, "too_close_to_tell": 2}, "on_each_pair's_order": {"agree": 34, "disagree": 0, "too_close_to_tell": 2}, "mean_difference": 0.02, "mean_absolute_difference_as_percent_of_the_mean_size": 6.0, "mean_absolute_difference_in_changes_between_members_as_percent_of_their_mean_size": 8.2}, "RPBE+D3(0) against r²SCAN+rVV10": {"on_each_member's_sign": {"agree": 7, "disagree": 0, "too_close_to_tell": 2}, "on_each_pair's_order": {"agree": 34, "disagree": 0, "too_close_to_tell": 2}, "mean_difference": 0.147, "mean_absolute_difference_as_percent_of_the_mean_size": 22.0, "mean_absolute_difference_in_changes_between_members_as_percent_of_their_mean_size": 22.4}}}, {"quantity": "the atom's binding energy in the deepest minimum that was found at the opening with the sheet's atoms in their places, from the free atom (positive where it binds), in eV", "methods_and_checks": ["Plane-wave PAW DFT in VASP 6.6.1, on a neutral, free-standing sheet. r²SCAN+rVV10 (in TaS₂ and NbS₂, rev-vdW-DF2) relaxed the minima and paths, which the learned potential PET-MAD-S 1.6 proposed, and the other functionals are single points at its structures. Energies are static, with no zero-point terms. This kind missed its only measured barrier: r²SCAN+rVV10 gives 4.2 eV for H through flat graphene, four times the 1.0 eV that one lab infers for it (Sun et al., arXiv:1912.09220), perhaps of another process. H's binding to graphene is within 3% of a value inferred from its lifetime on graphite, and Si's bond in graphene's vacancy within 4% of its imaged length. Six of seven observed sites or moments are right. The exception is H on h-BN, which is seen on B in a thin film, and here rests unbonded. Nothing is checked for the chalcogenides, or for a barrier at a defect. The search can miss a lower path or minimum. Two random cases that were searched again, harder and from another seed, gave the same within 1 meV, which is too few to say how often. The cell's size is still untested for atoms. The other functionals are at the main one's lattice constant, so part of their spread is strain. In graphene and h-BN, RPBE gains about 0.8 eV for each Å by which the sheet's bonds lengthen in all, which can be most of a low barrier, and rev-vdW-DF2 a third of that. "], "members": [{"member": "H", "r²SCAN+rVV10": 1.82, "HSE06+D3(BJ)": 1.7, "rev-vdW-DF2": 1.68, "RPBE+D3(0)": 1.52}, {"member": "B", "r²SCAN+rVV10": 4.04, "HSE06+D3(BJ)": 4.07, "rev-vdW-DF2": 3.72, "RPBE+D3(0)": 3.48}, {"member": "C", "r²SCAN+rVV10": 6.05, "HSE06+D3(BJ)": 6.12, "rev-vdW-DF2": 5.72, "RPBE+D3(0)": 5.38}, {"member": "N", "r²SCAN+rVV10": 6.48, "HSE06+D3(BJ)": 6.52, "rev-vdW-DF2": 6.4, "RPBE+D3(0)": 6.03}, {"member": "O", "r²SCAN+rVV10": 9.36, "HSE06+D3(BJ)": 9.28, "rev-vdW-DF2": 9.27, "RPBE+D3(0)": 8.7}, {"member": "F", "r²SCAN+rVV10": 4.25, "HSE06+D3(BJ)": 4.05, "rev-vdW-DF2": 4.14, "RPBE+D3(0)": 3.76}, {"member": "Si", "r²SCAN+rVV10": 2.73, "HSE06+D3(BJ)": 2.84, "rev-vdW-DF2": 2.64, "RPBE+D3(0)": 2.41}, {"member": "P", "r²SCAN+rVV10": 3.58, "HSE06+D3(BJ)": 3.64, "rev-vdW-DF2": 3.43, "RPBE+D3(0)": 3.16}, {"member": "S", "r²SCAN+rVV10": 5.53, "HSE06+D3(BJ)": 5.61, "rev-vdW-DF2": 5.34, "RPBE+D3(0)": 5.01}, {"member": "Cl", "r²SCAN+rVV10": 2.34, "HSE06+D3(BJ)": 2.24, "rev-vdW-DF2": 2.14, "RPBE+D3(0)": 1.94}, {"member": "Se", "r²SCAN+rVV10": 4.39, "HSE06+D3(BJ)": 4.44, "rev-vdW-DF2": 4.19, "RPBE+D3(0)": 3.86}, {"member": "Br", "r²SCAN+rVV10": 1.77, "HSE06+D3(BJ)": 1.66, "rev-vdW-DF2": 1.57, "RPBE+D3(0)": 1.38}], "agreement": {"margin": 0.1, "all methods": {"on_each_member's_sign": {"agree": 12, "disagree": 0}, "on_each_pair's_order": {"agree": 63, "disagree": 0, "too_close_to_tell": 3}}, "HSE06+D3(BJ) against r²SCAN+rVV10": {"on_each_member's_sign": {"agree": 12, "disagree": 0}, "on_each_pair's_order": {"agree": 64, "disagree": 0, "too_close_to_tell": 2}, "mean_difference": -0.0142, "mean_absolute_difference_as_percent_of_the_mean_size": 2.0, "mean_absolute_difference_in_changes_between_members_as_percent_of_their_mean_size": 4.6}, "rev-vdW-DF2 against r²SCAN+rVV10": {"on_each_member's_sign": {"agree": 12, "disagree": 0}, "on_each_pair's_order": {"agree": 64, "disagree": 0, "too_close_to_tell": 2}, "mean_difference": -0.175, "mean_absolute_difference_as_percent_of_the_mean_size": 4.0, "mean_absolute_difference_in_changes_between_members_as_percent_of_their_mean_size": 3.7}, "RPBE+D3(0) against r²SCAN+rVV10": {"on_each_member's_sign": {"agree": 12, "disagree": 0}, "on_each_pair's_order": {"agree": 64, "disagree": 0, "too_close_to_tell": 2}, "mean_difference": -0.476, "mean_absolute_difference_as_percent_of_the_mean_size": 10.9, "mean_absolute_difference_in_changes_between_members_as_percent_of_their_mean_size": 5.5}}}]}